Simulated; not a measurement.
{"formula": "C6H4N4S", "space_group": "Pbcn", "property": "relaxed structure and formation energy", "method": {"name": "r²SCAN+rVV10", "program": "dft", "known_error": "On molecular and organic crystals with hydrogen in our tests, none with a Hubbard U, it put 14 formation energies 0.1 eV per atom below their measured enthalpies, and made volumes 5% too small, on average. Its competing phases and elements may have used any of our builds. Put on one zero, their energies agreed within 0.13 meV per atom in nine of ten, but about one magnetic run in fifty ended in another state."}, "notes": ["The hull is built from a list of measured and predicted phases of these elements, in the same method. Most of those were relaxed by a learned potential and then loosely by DFT, which in a few left the potential's cell as it was.", "The formation energy leaves out zero-point energy, which matters with so much hydrogen, and in our tests those of compounds rich in N–H bonds lay 0.06 to 0.19 eV per atom below their measured enthalpies.", "The cohesive energy is relative to free atoms, and not to free molecules.", "An organic compound can lie far above the hull and still keep, since its bonds change only over high barriers.", "The groups are judged by their atoms' distances, and leave out bonds to metals.", "A label such as C1 counts that element's sites, in the structure's order.", "The formation energy is relative to graphite, H₂ molecules, N₂ molecules and orthorhombic S₈.", "Our list of phases has no other structure of this formula, so none was compared.", "In a crystal of molecules, the gap in r²SCAN+rVV10 was typically 35 to 45% narrower than by G₀W₀ in our tests."], "values": {"formation_energy_eV_per_atom": 0.095, "energy_above_hull_meV_per_atom": 251, "cohesive_energy_eV_per_atom": 5.1, "band_gap_eV": 2.33, "gap_is_direct": true, "least_direct_gap_eV": 2.33, "density_g_per_cm3": 1.67, "volume_Å3_per_atom": 10.91, "magnetic_order": "none", "covalent_groups_of_non_metals_per_formula_unit": {"C6H4N4S": 1}, "dimensions_of_bonding": 0, "is_polar": false, "nearest_neighbours_Å": {"H–N": 1.01, "C–N": 1.16, "C–C": 1.39, "C–S": 1.75}, "neighbours": {"C1": "3 C (2 at 1.39 and 1 at 1.46 Å)", "C2": "1 N at 1.34 Å, 1 C at 1.39 Å (N–C–C 129°) and 1 S at 1.75 Å", "C3": "1 N at 1.16 Å and 1 C at 1.39 Å (N–C–C 178°)", "H1 and H2": "1 N at 1.01 to 1.02 Å, facing 1 N at 2.06 to 2.17 Å (N–H···N 146 to 160°)", "N1": "2 H at 1.01 and 1.02 Å (116° apart) and 1 C at 1.34 Å", "N2": "1 C at 1.16 Å", "S": "2 C at 1.75 Å (92° apart)"}, "lowest_mixture_of_other_formulas": [{"formula": "C3H6N6", "space_group": "P2_1/c", "share_of_atoms": 0.4, "formation_energy_eV_per_atom": -0.23}, {"formula": "C", "share_of_atoms": 0.32}, {"formula": "(NH4)2S5", "space_group": "P2_1/c", "share_of_atoms": 0.2, "formation_energy_eV_per_atom": -0.3, "structure_is_from": "the Materials Project"}, {"formula": "N2", "space_group": "P4_2/mnm", "share_of_atoms": 0.08, "formation_energy_eV_per_atom": -0.047, "structure_is_from": "the Materials Project"}], "energy_above_that_mixture_meV_per_atom": 251}, "measured": ["Measured at 123 K: a = 3.923 Å, b = 13.821 Å and c = 12.646 Å (Ziegler and Nemykin, Acta Crystallographica E, 2012; COD 2236787). The relaxed volume is 4.5% smaller. In the measured cell, the relaxed fractional coordinates put every atom but H within 0.07 Å of its measured place, and every H within 0.28 Å. A measured place of H is often rough, above all where it was found with X-rays, which hardly see H and put it too near the atom that it is bonded to.", "Measured: volume 11.43 Å³/atom (123 K, diffraction)."], "structure": {"cell": {"a": 3.817, "b": 13.529, "c": 12.677}, "sites": [["C", "8d", 0.0829, 0.0691, 0.1981], ["C", "8d", 0.1496, 0.1637, 0.1616], ["C", "8d", 0.1758, 0.0145, 0.6404], ["H", "8d", 0.0742, 0.3587, 0.5251], ["H", "8d", 0.1234, 0.2369, 0.5623], ["N", "8d", 0.2001, 0.3081, 0.5707], ["N", "8d", 0.2449, 0.417, 0.0903], ["S", "4c", 0, 0.2532, 0.25]], "relaxed_in": "r²SCAN+rVV10", "before_relaxation": {"source": "a measured one from the Crystallography Open Database", "space_group": "Pbcn", "cell": {"a": 3.923, "b": 13.821, "c": 12.646}, "sites": [["C", "8d", 0.0854, 0.0716, 0.1988], ["C", "8d", 0.1483, 0.1628, 0.1618], ["C", "8d", 0.181, 0.0127, 0.6416], ["H", "8d", 0.1326, 0.3527, 0.5246], ["H", "8d", 0.179, 0.247, 0.5557], ["N", "8d", 0.2035, 0.3092, 0.5697], ["N", "8d", 0.239, 0.4203, 0.0938], ["S", "4c", 0, 0.2508, 0.25]]}}, "notes_on_the_results": {"notes": ["DFT reaches this structure both by itself and after a learned potential has taken the relaxation's first steps. No distortion of lower symmetry was looked for, except any that an order of spins or orbitals brings, so the crystal may be unstable against one.", "The strongest bonds, judged by their lengths, form separate C₆H₄N₄S groups, and the shortest contact between those is H–N at 2.06 Å. Between atoms other than H it is N–N at 3.04 Å.", "The relaxed crystal is itself among the listed phases, and the Materials Project or the COD lists a sample in its space group.", "No moments survive from a start with parallel spins.", "The band gap is direct, at the zone-boundary point k = (0.5, 0.5, 0). The valence bands are as high at a point near k = (0.45, 0, 0), to within 0.01 eV. Here k is in the reciprocal axes of the conventional cell."]}, "run_times": {"relaxation_and_ground_state": ["The learned potential PET-MAD, first guess at the structure, which DFT may not use (60 atoms): 22 s on 4 vCPUs (Intel Xeon).", "r²SCAN+rVV10 single point, 2 runs (60 atoms, 12 k-points, spin-polarised): 9 to 13 s each on 16 vCPUs (AMD EPYC).", "r²SCAN+rVV10 relaxation, 5 runs (60 atoms): from 15 s (56 k-points, 2 steps) to 45 s (12 k-points, 12 steps) on 16 vCPUs, summing to 2.1 min.", "r²SCAN+rVV10 single point with band energies, 3 runs (60 atoms, 20 k-points): from 10 s (bands at 8 k-points) to 17 s (bands at 66 k-points) on 16 vCPUs (AMD EPYC), summing to 40 s.", "Together these used 52 vCPU-minutes."]}}